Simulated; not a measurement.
{"formula": "Zn2(PO4)F", "space_group": "C2/c", "property": "electronic permittivity and Born charges", "method": {"name": "HSE06 perturbation theory, with the ions held, on the structure from r²SCAN", "program": "dft", "known_error": "In our tests of HSE06 on 19 crystals without moments, the electronic permittivity was typically 2% from the measured one, and at worst 35% too low."}, "notes": ["The indices and the reflectance, at normal incidence, hold well below the gap and above the vibrations, and the polarisability is by Clausius and Mossotti's relation. A single permittivity is a mean over directions, and the single index and the reflectance follow from the mean electronic permittivity. The principal indices are listed lowest first, and the birefringence is their spread.", "Tensors have x along a and y in the plane of a and b, and a Born tensor is that of the atom at its site's listed position, with a row for each direction of the field. An element's sites are numbered in the structure's order.", "The remaining notes are on the crystal's structure and ground state.", "The gap in r²SCAN is typically 20 to 30% too narrow, by our tests."], "caution": "Some of these results are doubtful; see the notes after them.", "values": {"electronic_permittivity": 2.84, "refractive_index": 1.68, "principal_refractive_indices": [1.675, 1.682, 1.696], "birefringence": 0.021, "reflectance_below_the_gap": 0.065, "electronic_polarisability_Å3_per_formula_unit": 7.95, "electronic_permittivity_tensor": [[2.81, 0, -0.02], [0, 2.83, 0], [-0.02, 0, 2.87]], "born_charges_e": [{"site": "Zn1", "mean": 2.38, "tensor": [[2.45, 0.2, 0.02], [0.11, 2.2, 0.15], [-0.01, 0.07, 2.5]]}, {"site": "Zn2", "mean": 2.4, "tensor": [[2.3, -0.12, -0.13], [-0.08, 2.59, 0.04], [0, 0.06, 2.31]]}, {"site": "P", "mean": 3.56, "tensor": [[3.57, -0.07, 0.09], [0.09, 3.41, 0.05], [-0.1, 0.12, 3.7]]}, {"site": "O1", "mean": -1.78, "tensor": [[-1.39, 0.18, -0.52], [0.11, -1.45, -0.33], [-0.47, -0.29, -2.5]]}, {"site": "O2", "mean": -1.77, "tensor": [[-1.67, 0.34, 0.35], [0.32, -2.16, -0.33], [0.38, -0.36, -1.48]]}, {"site": "O3", "mean": -1.77, "tensor": [[-1.14, 0.07, 0.01], [0.13, -2.22, -0.48], [-0.02, -0.47, -1.93]]}, {"site": "O4", "mean": -1.76, "tensor": [[-2.5, -0.31, 0.09], [-0.38, -1.26, -0.17], [0.17, -0.15, -1.52]]}, {"site": "F", "mean": -1.27, "tensor": [[-1.61, -0.23, 0.08], [-0.23, -1.11, 0.09], [0.06, 0.04, -1.07]]}]}, "structure": {"cell": {"a": 12.875, "b": 6.373, "c": 9.709, "beta": 118.26}, "sites": [["Zn", "8f", 0.0594, 0.2244, 0.0056], ["Zn", "8f", 0.1579, 0.394, 0.3592], ["P", "8f", 0.1742, 0.0986, 0.8066], ["O", "8f", 0.0792, 0.0437, 0.6401], ["O", "8f", 0.1321, 0.2898, 0.8649], ["O", "8f", 0.1925, 0.0834, 0.4201], ["O", "8f", 0.2094, 0.3489, 0.1946], ["F", "8f", 0.0174, 0.3892, 0.3956]], "relaxed_in": "r²SCAN", "starting_structure": "a guess, made by putting other elements into another crystal's structure, and relaxing or resizing it with learned potentials"}, "ground_state": {"method": "r²SCAN", "program": "dft", "energy_above_hull_meV_per_atom": 0, "magnetic_order": "none"}, "notes_on_the_results": {"notes": ["The structure's stability wasn't tested in HSE06. In r²SCAN a vibration at Γ is imaginary, at 79i cm⁻¹."]}, "run_times": {"this_property": ["HSE06 single point (32 atoms, 12 k-points): 12 s on 16 vCPUs (AMD EPYC).", "HSE06 DFPT permittivity and Born charges with their ground state (32 atoms, 12 k-points, further k-points of its own for the field's response): 1.7 min on 16 vCPUs (AMD EPYC).", "Together these used 31 vCPU-minutes."]}}